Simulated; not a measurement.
{"fragment": "CH3CH2O", "formula": "C2H5O", "covered_by": "F*, 12 in the cell, or 11.8 a nm²", "face": "Ru(0001)", "about": "Part of a network of reactions for the thermal atomic layer deposition of Ru on itself. The slab was cut from the crystal at rev-vdW-DF2's lattice (a = 2.711, c = 4.276 Å), and is 6.4 Å thick, with its lowest 50% of atoms held. In rev-vdW-DF2's tests of this slab with Cl, CO and an adatom, a finer k-mesh than the energies' moved an energy of adsorption by up to 0.01 eV (0.5%), a wider cell (where the site was the same) by 0.01 eV (0.6%), and more held layers by 0.07 eV (3.3%), where the percentages are of those energies' mean size.", "method": "Plane-wave PAW DFT in our DFT code. rev-vdW-DF2 made the structures and vibrations, from starts that learned potentials proposed, and r²SCAN+rVV10, optB88-vdW and RPBE are single points on those structures. optB88-vdW is close kin to rev-vdW-DF2, so their agreement shows little. RPBE has no dispersion, so it binds large fragments too weakly, to the slab and to each other. A star marks what is adsorbed. Energies are electronic, with no zero-point energy unless they say so. PET-MAD ran with D3 dispersion. The slab is Ru64, with its lowest 32 atoms held, in a cell of 1.02 nm² by 25 Å, with a dipole correction. Its k-mesh is 2×2 shifted for structures and 3×3 shifted for energies, which are extrapolated from a Gaussian smearing of 0.2 eV. Each energy had a search for lower electronic states. rev-vdW-DF2's also tested for a magnet, and the other methods have spin only where it found one. In a bond or a structure the slab's atoms are marked (s) and the layer's (l), and z is from the slab's highest atom under the layer alone. Atoms count as bonded within 1.22 times the sum of their covalent radii plus 0.1 Å, and hollows of different stacking aren't told apart. Wavenumbers are with the slab held still, so by the reduced mass the stretch of a bond to one of its atoms is too low, by up to about half where that atom is much the lighter. The layer is held still too, so the stretch of a heavy atom's bond to one of its light atoms can be several times too low. The layer's copies are spectators, and whatever the equation names is added to them. Every structure has that same count, which stay whole on the slab but are arranged anew, and its energy is taken against the layer alone, as its own search arranged it, which needn't be the lowest way. What is added can squeeze the spectators into the rest of a small cell, which can cost more than on a wide face at this coverage. Only a metal atom that is added, bare or in a complex, may bond to spectators, and not if one of its ligands is their like. Any other bond to one counts as another species, and so as another step. Whether such a layer would form, or last at a process's temperature, isn't tested here.", "the_layer_alone_in_rev-vdW-DF2": {"copies_by_their_bonds": {"F to 3 Ru": 8, "F to 1 Ru": 4}}, "known_errors": ["Against 9 binding energies of H, O and small molecules on Ru, Rh and Ir, derived from measurements, the mean absolute error was 0.33 eV (29% of the mean size) in rev-vdW-DF2, 0.49 (43%) in r²SCAN+rVV10, 0.33 (29%) in optB88-vdW and 0.29 (25%) in RPBE. In rev-vdW-DF2, all of them were too strong. RPBE's error is mostly that of NH₃ and two alkanes, which it binds too weakly or not at all. In rev-vdW-DF2, 7 differences between them of over 0.2 eV (0.61 on average) were 25% off, and 100% had the right sign. So rev-vdW-DF2 missed our pass mark (0.2 eV and 25%, with differences under 50% off and 85% right in sign). Trends between faces are barely tested. No measured case had a halogen, a precursor or a large ligand, or was on Mo or a compound.", "That check is of clean faces. Among spectators only two values were checked, water's binding among O on Ru and CO's barrier to burning among O on Rh (with 0.44 of a layer, against the measured 0.5), and the mean absolute error was 0.18 eV (20% of the mean size) in rev-vdW-DF2, 0.33 (37%) in r²SCAN+rVV10, 0.18 (21%) in optB88-vdW and 0.27 (30%) in RPBE. These are too few for a pass.", "A lower arrangement may exist. A fragment that is no step's reactant has seldom had such a start.", "Of 161 random states and tops on covered faces, a search twice as long from another seed found one lower by over 0.1 eV for 29 (18%), by 1.12 eV at most, and only a higher one for 25. It found one for 1 of the 2 that had none.", "In 14 random cases with no spin in the narrower cells, VASP's r²SCAN+rVV10 gave the saddles' heights over their two ends within 0.008 eV of this program's on average (1.0% of their mean size), and 0.04 eV at worst."], "search": "The learned potential PET-MAD relaxed 72 starts, and then 32 changes to the lowest. Some were set aside, as it bonded to a spectator (3 starts); it broke up (2 starts). Another learned potential relaxed the lowest again. DFT relaxed 5 of the proposed structures.", "reaction": "2 CH4(g) + H2O(g) → CH3CH2O* + 2.5 H2(g)", "its_energy_eV": {"covered": {"rev-vdW-DF2": 1.16, "r²SCAN+rVV10": 1.09, "optB88-vdW": 1.07, "RPBE": 2.71, "range": "1.64 eV, 109% of their mean size (0.09 eV without RPBE)", "signs": "agree"}, "clean": {"rev-vdW-DF2": 0.7, "r²SCAN+rVV10": 0.72, "optB88-vdW": 0.62, "RPBE": 1.83}}, "rise_from_the_clean_face_eV": {"rev-vdW-DF2": 0.46, "r²SCAN+rVV10": 0.37, "optB88-vdW": 0.44, "RPBE": 0.87, "range": "0.50 eV, 93% of their mean size (0.09 eV without RPBE)", "signs": "agree"}, "in_rev-vdW-DF2": {"bonded": "O to 3 Ru", "bonded_on_the_clean_face": "O to 3 Ru", "bonds_to_the_slab_Å": {"O8–Ru(s)": [2.08, 2.08, 2.08]}, "own_bonds_Å": {"C1–H2": 1.1, "C1–H3": 1.1, "C1–H4": 1.09, "C1–C5": 1.5, "C5–H6": 1.1, "C5–H7": 1.1, "C5–O8": 1.53}, "bader_charge_e": -0.24, "bader_charges_e": {"C1": 0.04, "H2": 0.06, "H3": 0.04, "H4": 0.05, "C5": 0.3, "H6": 0.11, "H7": 0.1, "O8": -0.93}, "work_function_eV": {"the_layer_alone": 7.5, "with_it": 6.66}, "wavenumbers_cm-1": "83 153 158 237 286 322 414 498 662 795 938 1086 1112 1271 1347 1363 1417 1421 1441 2948 2977 3027 3042 3075", "to_the_nearest_spectators_Å": ["H6–F(l) 2.31", "H7–F(l) 2.32", "H4–F(l) 2.53"], "structure_Å": "C1 0.00 0.00 3.58; H2 0.82 -0.70 3.38; H3 0.10 0.33 4.63; H4 -0.97 -0.50 3.47; C5 0.10 1.25 2.77; H6 1.06 1.77 2.89; H7 -0.74 1.95 2.93; O8 0.04 0.99 1.26; Ru(s) -1.40 0.18 0.01; Ru(s) 1.50 0.15 0.03; Ru(s) 0.07 2.66 0.03; F(l) 2.99 2.49 1.84; F(l) -2.74 2.47 1.88; F(l) -2.70 -0.50 1.64"}, "run_times": ["a search for a fragment's layers with the learned potential PET-MAD (88 atoms): 1,569 s on 16 vCPUs (AMD EPYC).", "anneals by molecular dynamics, and relaxations with a learned potential, and not DFT (76 atoms): 120 s on one shared H100.", "relaxations with a learned potential, and not DFT, 2 runs (76 to 84 atoms): 1 to 2 s each on one shared H100.", "rev-vdW-DF2 relaxation of a slab in our DFT code, 9 runs (76 to 84 atoms): 44 to 271 s each on 16 vCPUs (AMD EPYC, Intel Xeon).", "rev-vdW-DF2 single point on a slab in our DFT code, with a search for lower electronic states, 4 runs (76 to 84 atoms): 115 to 426 s each on 16 vCPUs (AMD EPYC, Intel Xeon).", "a search for a fragment's poses with the learned potential PET-MAD (72 atoms): 322 s on 16 vCPUs (AMD EPYC).", "a search for a fragment's poses among spectators with the learned potential PET-MAD (84 atoms): 499 s on 16 vCPUs (AMD EPYC).", "r²SCAN+rVV10 single point on a slab in our DFT code, with a search for lower electronic states, 2 runs (76 to 84 atoms): 130 to 175 s each on 16 vCPUs (AMD EPYC).", "optB88-vdW single point on a slab in our DFT code, with a search for lower electronic states, 2 runs (76 to 84 atoms): 131 to 162 s each on 16 vCPUs (Intel Xeon).", "RPBE single point on a slab in our DFT code, with a search for lower electronic states, 2 runs (76 to 84 atoms): 43 to 51 s each on 16 vCPUs (AMD EPYC).", "rev-vdW-DF2 force constants of an adsorbate by finite differences in our DFT code, 2 runs (84 atoms): 517 to 1,180 s each on 16 vCPUs (Intel Xeon)."]}